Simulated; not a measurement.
{"formula": "BiTeO4", "space_group": "Cc", "property": "orbital make-up of the electronic states", "method": {"name": "r²SCAN, with Löwdin's projections of the states", "program": "our DFT code", "known_error": "In our tests on 61 crystals, our DFT code and VASP agreed within 0.05 eV on a centre and 1 point on a share nine times in ten, but another choice of orbitals often changes a share by 10 to 60% of itself, and typically moves a centre by 0.1 eV, or by 0.3 for an early metal's d and 0.7 for a metal's p."}, "notes": ["Our DFT code projects the states on free atoms' orbitals, made orthogonal by Löwdin's method, and our own script averages over energy, so counts and shares are approximate.", "A shell's centre is the mean energy of the middle 80% of its filled states, over all its element's atoms, and its marks are the means around their 10% and 90% points. Its count includes its share of the bonds, so a formally empty shell has one too.", "What a shell has below the lowest energy that is counted, as in the 2s bands of N, O and F, is left out, so its count can be short.", "Energies are from the valence-band top, and states are counted down to −12 eV, or −17 for Bi 6s and Te 5s. A shell may have gaps between its marks, so its centre is a mean and needn't be a level. Weight in a distant band can pull a mark far out, and the centre too.", "The shares of the highest filled and the lowest empty state are means over any states that are degenerate with them. Those within 0.3 eV can differ, since a flatter band nearby can outweigh that state.", "The rest of the states lies in shells that aren't named, such as most elements' outer s, or in no orbital, as between the atoms.", "These states are calculated without spin–orbit coupling, which would split Bi 6p and Te 5p.", "The remaining notes are on the crystal's structure and ground state.", "With spin–orbit coupling a gap in r²SCAN is usually too narrow, so it needn't be nearer the real one than the gap without."], "values": {"filled_shells": {"Bi 6s": {"electrons_per_atom": 1.8, "centre_eV": -7.83, "lower_mark_eV": -10.4, "upper_mark_eV": -0.6}, "Bi 6p": {"electrons_per_atom": 1.3, "centre_eV": -3.72, "lower_mark_eV": -6.1, "upper_mark_eV": -1.4}, "Te 5s": {"electrons_per_atom": 1.1, "centre_eV": -8.97, "lower_mark_eV": -10.9, "upper_mark_eV": -2.0}, "Te 5p": {"electrons_per_atom": 1.6, "centre_eV": -4.8, "lower_mark_eV": -6.8, "upper_mark_eV": -1.7}, "O 2p": {"electrons_per_atom": 5.0, "centre_eV": -2.59, "lower_mark_eV": -6.4, "upper_mark_eV": -0.7}}, "shares_within_0.3_eV_of_the_valence_band_top_percent": {"O 2p": 77, "Bi 6s": 13, "Bi 6p": 3, "Te 5p": 3, "Te 5s": 2, "the rest": 3}, "shares_within_0.3_eV_of_the_conduction_band_bottom_percent": {"O 2p": 30, "Te 5p": 20, "Te 5s": 18, "Bi 6p": 16, "Bi 6s": 1, "the rest": 15}, "shares_of_the_highest_filled_state_percent": {"O 2p": 74, "Bi 6s": 11, "Bi 6p": 5, "Te 5p": 4, "Te 5s": 3, "the rest": 2}, "shares_of_the_lowest_empty_state_percent": {"O 2p": 30, "Te 5s": 22, "Bi 6p": 17, "Te 5p": 15, "Bi 6s": 1, "the rest": 15}}, "structure": {"cell": {"a": 12.84, "b": 5.606, "c": 10.297, "beta": 114.69}, "sites": [["Bi", "4a", 0, 0.0352, 0], ["Bi", "4a", 0.2248, 0.4554, 0.5849], ["Te", "4a", 0.0027, 0.4919, 0.239], ["Te", "4a", 0.2727, 0.0803, 0.8569], ["O", "4a", 0.0747, 0.2796, 0.4003], ["O", "4a", 0.1034, 0.2648, 0.8593], ["O", "4a", 0.1056, 0.3786, 0.16], ["O", "4a", 0.1845, 0.101, 0.6517], ["O", "4a", 0.3165, 0.3961, 0.8394], ["O", "4a", 0.3933, 0.0912, 0.3226], ["O", "4a", 0.4032, 0.2546, 0.626], ["O", "4a", 0.4291, 0.2161, 0.0873]], "relaxed_in": "r²SCAN", "starting_structure": "a calculated one from the Materials Project"}, "ground_state": {"method": "r²SCAN", "program": "our DFT code", "energy_above_hull_meV_per_atom": 0, "magnetic_order": "none"}, "notes_on_the_results": {"notes": ["The remaining notes are on the crystal's structure and ground state.", "Without spin–orbit coupling, a wide gap in r²SCAN of an oxide of Bi is typically within about 10% of the measured edge of absorption."]}, "run_times": {"this_property": ["Our DFT code, r²SCAN single point with density of states (24 atoms, 5×5×5 k-mesh, 12×12×12 k-mesh for the density of states): 4.7 min on 16 vCPUs (AMD EPYC)."]}}